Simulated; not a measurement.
{"formula": "BaSrTiS4", "space_group": "P2_1/m", "property": "refractive index and optical absorption", "method": {"name": "r²SCAN+rVV10 by independent particles, moved to HSE06's gap, without excitons, local fields, phonons or spin–orbit coupling", "program": "dft", "known_error": "In our tests on 54 crystals with direct gaps over 1.2 eV, it missed the refractive index measured below the gap by 3% on average, while Abbe numbers were about a quarter too high, and absorption near the edge was often only half the measured."}, "notes": ["The onsets share the error of HSE06's gap. In our tests on 150 semiconductors to which it gave 1 to 4 eV, HSE06 missed the measured gap by 0.3 eV on average, and was up to about 1 eV too narrow in ionic ones.", "Coordinates of k are in the reciprocal axes of the conventional cell.", "The remaining notes are on the crystal's structure and ground state.", "The gap in r²SCAN+rVV10 is typically 20 to 30% too narrow, by our tests."], "values": {"refractive_index_at_long_wavelengths": 2.29, "electronic_permittivity": 5.24, "refractive_index_at_589_nm": 2.43, "refractive_index_at_589_nm_by_polarisation": {"at 23° from c": 2.42, "along b": 2.43, "at 41° from a": 2.45}, "birefringence_at_long_wavelengths": 0.023, "birefringence_at_589_nm": 0.033, "abbe_number": 11, "onset_of_direct_absorption_at_1_per_μm_eV": 3.27, "onset_above_band_gap_eV": 0.14, "onset_of_direct_absorption_at_10_per_μm_eV": 3.54, "direct_absorption_at_589_nm_per_μm": 0, "efficiency_of_an_ideal_solar_cell_0.5_μm_thick_by_direct_absorption_percent": 2.4}, "structure": {"cell": {"a": 6.799, "b": 6.709, "c": 8.652, "beta": 108.51}, "sites": [["Ba", "2e", 0.2219, 0.25, 0.4296], ["Sr", "2e", 0.2805, 0.25, 0.9515], ["Ti", "2e", 0.7203, 0.25, 0.8062], ["S", "2e", 0.902, 0.25, 0.0715], ["S", "2e", 0.9188, 0.25, 0.6399], ["S", "4f", 0.503, 0.0059, 0.2508]], "relaxed_in": "r²SCAN+rVV10", "starting_structure": "a calculated one from the Alexandria database"}, "ground_state": {"method": "r²SCAN+rVV10", "program": "dft", "energy_above_hull_meV_per_atom": 20, "magnetic_order": "none"}, "notes_on_the_results": {"notes": ["Every transition is moved up by 0.65 eV, which makes the least direct gap 3.15 eV, as in HSE06. That is also its band gap, to within 0.02 eV.", "The transition across r²SCAN+rVV10's least direct gap, at a point near k = (0.27, 0, 0.03), is weak: its Kane energy 2|p|²/m is 0.03 eV, as a mean over polarisations. The first transition at that point whose mean Kane energy is 1 eV or more lies 0.39 eV higher.", "Some polarisation reaches 1 per μm at 3.23 eV, and at 3.52 eV all of them do, a spread of 0.29 eV. The first polarisation lies along b and the last at 30° from a, 90° apart.", "Up to 10 eV, the mean ε₂, smoothed, has peaks of 7.0 at 4.8 eV and 5.6 at 8.1 eV.", "Sunlight (AM1.5G) offers 1.2 mA/cm² above the band gap of 3.13 eV, of which a film 500 nm thick on a mirror, with no reflection at its front, absorbs 0.9. With only the radiative loss of a perfect absorber with that gap, a film's efficiency would be 2.4%."]}, "run_times": {"this_property": ["HSE06 single point with band energies (14 atoms, 24 k-points, bands at 6 k-points): 24 s on 16 vCPUs (AMD EPYC).", "r²SCAN+rVV10 single point with independent-particle optics, 2 runs (14 atoms, 48 k-points): 39 s (1 k-point for the optics, 56 empty bands) and 10 min (98 empty bands) on 4 vCPUs (AMD EPYC).", "Together these used 50 vCPU-minutes."]}}